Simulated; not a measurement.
{"formula": "Cs2LiScCl6", "space_group": "R-3m", "property": "point defect", "of": {"defect": "interstitial Cs"}, "method": {"name": "r²SCAN+rVV10 supercell at one k-point, searched from several starting structures in PBEsol, corrected for its size, and set against HSE06's band edges", "program": "VASP 6.6.1, with our DFT code for the band edges and the permittivity, and pydefect 0.10.1 for the correction"}, "notes": ["Charges from +1 to −1 were calculated, in a supercell of 60 atoms whose images lie 12.5 Å apart. There, at one mean-value k-point, away from Γ, VASP relaxed seven defect structures with PBEsol, and then, with r²SCAN+rVV10, the best at each charge that the defect held. A relaxation stops, often at its first step in the second functional, once it is predicted to gain under 4 meV more in the first or 8 meV in the second, and that gain is counted. One that runs out of steps may have up to 50 meV left. The size correction (after Kumagai and Oba) uses a static permittivity of 7.4 to 8.5 by axis.", "Only its likeliest places were calculated, so a lower one may have been missed. Only the nearest neighbours are listed, so longer bonds may be left out.", "The remaining notes are on the crystal's structure and ground state.", "The gap of a halide in r²SCAN+rVV10 is typically 25 to 35% too narrow, by our tests."], "caution": "Some of these results are doubtful; see the notes after them.", "structure": {"cell": {"a": 7.224, "c": 35.647}, "sites": [["Cs", "6c", 0, 0, 0.1261], ["Cs", "6c", 0, 0, 0.2893], ["Li", "6c", 0, 0, 0.4109], ["Sc", "3a", 0, 0, 0], ["Sc", "3b", 0, 0, 0.5], ["Cl", "18h", 0.1588, 0.8412, 0.4583], ["Cl", "18h", 0.1627, 0.8373, 0.0401]], "relaxed_in": "r²SCAN+rVV10", "starting_structure": "a measured one from the Crystallography Open Database"}, "values": {"stable_charges": null, "transition_levels": null, "formation_energy_with_fermi_level_at_valence_band_top_eV": null, "formation_energy_with_fermi_level_in_mid_gap_eV": null}, "ground_state": {"method": "r²SCAN+rVV10", "program": "our DFT code", "energy_above_hull_meV_per_atom": 0, "magnetic_order": "none"}, "notes_on_the_results": {"notes": ["The band edges are HSE06's, by our DFT code, 5.4 eV apart. Aligned by the mean electrostatic potential, HSE06's valence-band top lies 0.57 eV below r²SCAN+rVV10's, and its conduction-band bottom 0.54 eV above r²SCAN+rVV10's, whose gap is 4.31 eV with the supercell's settings. Unless it is said below, a deep level stays put while those edges move, so its depth changes by that edge's shift.", "The defect's levels aren't settled, since at a charge of −1 a run didn't finish or didn't settle.", "The study goes on without counting those runs of the defect, so none of the numbers below is settled. That leaves no calculated state at a charge of −1, though one there may be stable. It may lie far lower, so any formation energy below may be far too high, and any charge beyond those that were calculated is a guess. As the Fermi level rises through the gap, the defect's charge goes from +1 to 0. (+1/0) lies 4.14 eV above the valence-band top and 1.27 eV below the conduction-band bottom: its electron traps itself on a single Sc (one with 6 Cl neighbours). That comes from the closed shell's own orbital, counted from the band edge, which avoids the self-interaction that spreads such a carrier. This level moves with that edge, so HSE06's shift is no part of its depth. A missing state could only deepen the donor level.", "At a charge of +1, it has 7 Cl at 3.06 to 3.71 Å, 2 Cs at 3.15 to 3.72 Å and 1 Li at 3.52 Å, and one Cs atom has moved 1.3 Å away from it. At a charge of 0 the defect has the trapped electron. 93% of its orbital is on one Sc. The Sc's 6 bonds to Cl, of 2.43 to 2.55 Å, lengthen by between 0.08 and 0.16 Å.", "Formation energy, not settled: 1.10 eV with the Fermi level in mid-gap (−1.61 eV at the valence-band top and 2.53 eV at the conduction-band bottom), under the conditions of growth that favour the defect most, with a chemical potential, counted from the element at 0 K, of −1.00 eV for Cs, in equilibrium with elemental Sc, solid CsCl from the Materials Project and solid Cs₃Li₂Cl₅ from the Materials Project. Under the conditions that favour it least, it costs 3.01 eV more. Where the energy is below zero, the defect would form until it had moved the Fermi level.", "At a charge of 0 the defect can capture a hole from the valence-band top, which frees 4.14 eV. Its luminescence isn't settled, since its levels aren't, so these numbers are only for information. The atoms then move, by 5.6 amu^½ Å in mass-weighted distance, and give 0.81 eV to phonons, so the emission peaks at 3.34 eV. Of that relaxation, 0.30 eV is the correction for the cell's size, mostly for the ions' polarisation beyond it. The motion and its forces are only those within the cell. By the forces that set off that motion, the phonons' mean energy is 35 meV, and so the Huang–Rhys factor is 23. That makes the band 0.39 eV wide at half its height in the cold, and 0.51 eV at 300 K. The two states' parabolas cross 3.4 eV up, which is the classical barrier to capture without light. Any error in HSE06's gap passes into these energies."], "on_the_method": {"known_error": "This sort of defect wasn't checked systematically, but donors' levels deeper than 0.1 eV were 0.4 eV from measured ones on average, and anion vacancies' 0.6 eV; formation energies were 0.5 eV off for Schottky and Frenkel pairs, nearly all in halides, and a like calculation of neutral oxygen vacancies was 0.8 eV off."}}, "run_times": {"this_property": ["Our DFT code, r²SCAN single point, 2 runs (20 atoms): 8 s (25 k-points) and 22 s (108 k-points) on 4 vCPUs (AMD EPYC).", "Our DFT code, r²SCAN single point with band energies (20 atoms, 25 k-points, bands at 26 k-points): 11 s on 16 vCPUs (AMD EPYC).", "Our DFT code, r²SCAN single point with band energies (20 atoms, 25 k-points, bands at 3 k-points): 10 s on 4 vCPUs (AMD EPYC).", "Our DFT code, HSE06 single point (20 atoms, 16 k-points): 31 s on 16 vCPUs (AMD EPYC).", "Our DFT code, r²SCAN single point with band energies (20 atoms, 32 k-points, bands at 4 k-points): 24 s on 4 vCPUs (Intel Xeon).", "Our DFT code, r²SCAN DFPT Γ-point phonons, permittivity and Born charges with their ground state (20 atoms, 25 k-points, further k-points of its own for the field's response): 31 s on 16 vCPUs (AMD EPYC).", "pydefect, finite-size charge corrections, 11 runs: 2 to 3 s each on 4 vCPUs (AMD EPYC), summing to 31 s.", "Its runs, timed or not, include those on the perfect crystal, and any on an element, but not those behind its hull of competing phases."]}}